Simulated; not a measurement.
{"formula": "V4Al23", "space_group": "P6_3/mmc", "property": "pair of antisites", "of": {"defect": "Al and V on each other's sites", "charge": 0}, "method": {"name": "r²SCAN supercell, relaxed in a fixed cell", "program": "dft", "known_error": "It wasn't checked against measurement; in seven tests a larger cell changed it by up to 0.34 eV, and may change it by more where the two atoms aren't neighbours or leave their sites."}, "notes": ["Those differ slightly, which adds to the error of any difference between the runs, and can by itself fail a check.", "Two nearby atoms of unlike elements, from among Al and V, were exchanged in a supercell of 162 atoms that repeats every 13.2 Å, and all atoms were relaxed in the fixed cell.", "An element's sites are numbered in the order in which the structure lists them."], "structure": {"cell": {"a": 7.622, "c": 16.919}, "sites": [["V", "2a", 0, 0, 0], ["V", "6h", 0.2197, 0.4394, 0.25], ["Al", "4f", "1/3", "2/3", 0.1151], ["Al", "6h", 0.874, 0.748, 0.25], ["Al", "12k", 0.1249, 0.2498, 0.1167], ["Al", "12k", 0.2102, 0.4204, 0.5297], ["Al", "12k", 0.459, 0.918, 0.6662]], "relaxed_in": "r²SCAN", "starting_structure": "a calculated one from the Materials Project"}, "values": {"energy_to_exchange_two_nearby_atoms_eV": 1.23}, "ground_state": {"method": "r²SCAN", "program": "dft", "energy_above_hull_meV_per_atom": 21, "magnetic_order": "none"}, "notes_on_the_results": {"notes": ["The cheapest pair is Al2–V2 (2.52 Å), whose exchange takes 1.23 eV.", "The mean distance to the atoms that were nearest to each site goes from 2.73 to 2.71 Å with V on Al2's site (9 Al and 1 V, which end at 2.54 to 2.78 Å) and from 2.66 to 2.68 Å with Al on V2's site (3 V and 9 Al, which end at 2.53 to 2.83 Å).", "A learned potential (PET-OMat) gave DFT its first guesses, and found no other low minimum by pushing the atoms around this pair, leaving aside any in which it goes back. Also relaxed: Al5–V2 (2.77 Å), 0.18 eV higher; Al4–V2 (4.69 Å), 0.20 eV higher; Al4–V2 (4.73 Å), 0.21 eV higher; Al1–V2 (2.73 Å), 0.22 eV higher; Al3–V2 (2.58 Å), 0.27 eV higher. Part of that comparison is only on the relaxation's coarser k-points. Further pairs were relaxed only with that potential, which puts Al3–V1 (2.57 Å), Al4–V1 (2.82 Å), Al2–V1 (4.54 Å) and 2 more higher, though it can misrank them."]}, "run_times": {"this_property": ["Choice of a supercell: 2 s on 16 vCPUs (AMD EPYC).", "The learned potential PET-OMat, relaxations of a supercell with an antisite pair (162 atoms, 11 defect positions): 34 s on 16 vCPUs (Intel Xeon).", "r²SCAN relaxation in a fixed cell, 11 runs (162 atoms, 2×2×2 k-mesh): from 76 s (4 steps) to 5.4 min (spin-polarised, 5 steps) on 16 vCPUs (AMD EPYC), summing to 29 min.", "r²SCAN single point, 8 runs: from 35 s (54 atoms, 300 k-points) to 8.7 min (162 atoms, 100 k-points) on 16 vCPUs (AMD EPYC), summing to 32 min.", "r²SCAN single point (54 atoms, 24 k-points): 25 s on 4 vCPUs (AMD EPYC).", "r²SCAN single point, 2 runs (162 atoms, 100 k-points, spin-polarised): 17 to 36 min each on 32 vCPUs (Intel Xeon).", "r²SCAN single point (162 atoms, 2×2×2 k-mesh, spin-polarised): 13 min on 16 vCPUs (AMD EPYC).", "Together these used 48 vCPU-hours.", "Its runs, timed or not, include those on the perfect crystal."]}}